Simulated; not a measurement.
{"formula": "Ca2ScWO6", "space_group": "P2_1/c", "property": "lattice thermal conductivity", "of": {"temperature_K": 300}, "method": {"name": "the phonons' Boltzmann equation with three-phonon, four-phonon and isotope scattering but none by spins, and wave-like tunnelling between branches, on forces from r²SCAN+U", "program": "The DFT code, phono3py 4.13 and FourPhonon 1.3, with our own scripts for the force constants", "known_error": "Our test against measurement left out runs that failed such a check."}, "notes": ["The crystal is taken as perfectly ordered, and any mixing of its elements on one kind of site, as in a solid solution, would usually lower the conductivity, and greatly if their masses differ widely.", "The forces are those of the ferromagnetic state that was calculated, at 0 K. Heat that the spins carry is left out, and so is their scattering of phonons. That scattering would lower the lattice's part, above all where the spins are disordered. In our test at 300 K, MnF₂, MnO and MnTe, and NiO and Fe₂O₃ with a U, came out at 0.7 to 1.4 times their measured conductivities, but Cr₂O₃ at 3.4 times.", "An element's sites are numbered in the order in which the structure lists them.", "Wavevectors q are in the reciprocal axes of the conventional cell.", "The values leave out spin–orbit coupling.", "The remaining notes are on the crystal's structure and ground state.", "The gap in r²SCAN+U may be too narrow, but a U on Mo or W can also open a gap in a crystal that is really a metal.", "The magnetic orders were compared without spin–orbit coupling, which is strong on W, and can change which is lowest.", "r²SCAN+U can choose the wrong magnetic order, or give one to a crystal that really has none.", "A U can give moments to a compound with one d electron that really has none, as it does the metal SrVO₃, and VO₂, whose ions really pair."], "caution": "Some of these results are doubtful; see the notes after them.", "structure": {"cell": {"a": 5.461, "b": 5.633, "c": 9.631, "beta": 125.2}, "sites": [["Ca", "4e", 0.2435, 0.0533, 0.752], ["Sc", "2a", 0, 0, 0], ["W", "2d", 0.5, 0, 0.5], ["O", "4e", 0.1674, 0.1874, 0.4554], ["O", "4e", 0.2552, 0.7044, 0.4486], ["O", "4e", 0.3504, 0.0324, 0.2556]], "relaxed_in": "r²SCAN+U (U = 3 eV on W)", "starting_structure": "a calculated one from the Alexandria database"}, "values": {"conductivity_W_per_m_K": null}, "ground_state": {"method": "r²SCAN+U", "program": "dft", "energy_above_hull_meV_per_atom": 18, "magnetic_order": "ferromagnetic", "kind_of_order_is_decided_in_this_method": false}, "notes_on_the_results": {"notes": ["The conductivity isn't settled, since the fitted force constants miss the cubic forces by 37.6%, where the limit is 25%. That is a failure of the fit, which in a magnet or a metal can come of the electrons changing their state as the atoms move.", "The solution itself came to 4.44 W/(m K), as a mean over directions. That and the figures below may be far off, and count as no values. The force constants were fitted to the forces in 70 randomly displaced supercells, with Born charges found by perturbation theory with PBEsol+U, on the crystal as relaxed in that, with a U of 6.2 eV on W.", "By direction, the solution came to 4.39 W/(m K) along a, 3.76 along b and 5.15 along c.", "The heat capacity is 2.72 MJ/(m³ K). In displacements as large as classical thermal motion's, the cubic forces are 17% of the harmonic ones. The strongest bonds set that figure, which says little of a loosely held atom. Over all the modes, most of which carry little heat, the phonons' widths are on average 2.5% of their frequencies. Four-phonon collisions make 8% of the scattering of those that carry the heat.", "Half of the heat is carried by phonons below 68 cm⁻¹, and nine tenths below 199, in a spectrum that reaches 804. Half is carried by free paths of over 30 nm, in modes that hold 0.53% of the heat capacity. Half is carried by phonons that are faster than 3.4 km/s, and half by those that live longer than 6.9 ps. These medians follow whichever modes still carry the heat, so more scattering can raise them.", "By frequency, in steps of 50 cm⁻¹ from zero, the shares of the heat are 23, 49, 12, 6, 3 and 2%, with 5% above 300. By branch, counted from the lowest at each wavevector, the first 6 carry 22, 24, 26, 4, 4 and 2%, and the other 54 together 18%.", "These are the 8 modes with the largest shares of the heat on this mesh of 315 wavevectors, each with its number of equivalent wavevectors, its frequency, speed and lifetime, and their joint share: branch 3 at q = (1/9, 0, −2/9), ×2, 55 cm⁻¹, 6.4 km/s, 23 ps, 4.6%; branch 3 at q = (1/9, 0, −1/45), ×2, 53 cm⁻¹, 6.7 km/s, 21 ps, 4.4%; branch 2 at q = (0, 0, 1/5), ×2, 38 cm⁻¹, 4.2 km/s, 45 ps, 4.0%; branch 3 at q = (0, 0, 1/5), ×2, 60 cm⁻¹, 6.7 km/s, 16 ps, 3.5%; branch 3 at q = (0, 1/7, 1/5), ×4, 80 cm⁻¹, 6.2 km/s, 8.4 ps, 2.9%; branch 3 at q = (0, 1/7, 0), ×2, 55 cm⁻¹, 6.2 km/s, 12 ps, 2.5%; branch 3 at q = (1/9, 1/7, −2/9), ×4, 79 cm⁻¹, 6.0 km/s, 6.7 ps, 2.1%; branch 3 at q = (1/9, 1/7, −1/45), ×4, 79 cm⁻¹, 6.2 km/s, 6.3 ps, 2.1%. The modes nearest Γ also stand for the longer waves that the mesh misses, so their shares, and those of the lowest frequencies, depend on the mesh.", "It would be 8% higher without four-phonon scattering, the same with one isotope of each element, and the same by relaxation times. Tunnelling between modes gives 12% of it, or 0.55 W/(m K), which is left out of the shares of the heat above. Our own correction for the longest sound waves, which phono3py's mesh samples poorly, gives 16% of the conductivity. In grains of 100 nm, whose walls scatter every phonon, it is 3.28 W/(m K), or 74% as much. That includes 0.56 W/(m K) of tunnelling, which was calculated again with the walls' scattering added to the modes' widths. Of the heat in those grains, tunnelling aside, half is carried below 80 cm⁻¹ and nine tenths below 253, and the lowest three branches carry 63%. With tunnelling, the conductivity within such a grain is 3.27 W/(m K) along a, 3.02 along b and 3.59 along c. Tunnelling isn't calculated again for the mean values without four-phonon scattering and with one isotope of each element, but is held at 0.55 W/(m K).", "By the fitted force constants, the lowest optical mode at Γ is 103 cm⁻¹, moving the atoms mostly along a, with 64% of its kinetic energy on W, 21% on O (12% on O1) and 11% on Ca; and the lowest mode of the waves that double the cell, at q = (0, 0, 1/2), is 73 cm⁻¹, moving the atoms mostly along b, with 49% of its kinetic energy on W, 22% on O, 18% on Ca and 11% on Sc. A mode can be low because its atoms are heavy, so these shares needn't show which atom is held most loosely.", "A separate calculation of its harmonic spectrum, by frozen waves, found no imaginary mode at its own wavevectors.", "The remaining notes are on the crystal's structure and ground state.", "The lowest calculated mixture of competing phases rests on the fitted energy of W, with which that metal's compounds are usually off by 0.1 eV for each of its atoms, and seldom by over 0.3. Alloys and other metal-rich compounds of W are left out in r²SCAN+U, and one of them might lower the mixture.", "The magnetic order is undecided, since the lowest states are too close to rank with confidence.", "The gap depends on the order: in r²SCAN+U and on the same k-points, another state, with opposed spins and no net moment, has a gap that is 0.32 eV wider."]}, "run_times": {"this_property": ["Drawing of randomly displaced supercells: 2 s on 4 vCPUs (AMD EPYC).", "r²SCAN+U single point, 74 runs (spin-polarised): from 33 s (60 atoms, 12 k-points) to 6.2 min (100 atoms, 2×2×2 k-mesh) on 16 vCPUs, summing to 1.9 h.", "PBEsol+U single point, 4 runs (20 atoms, spin-polarised): from 10 s (24 k-points, light settings) to 18 s (36 k-points) on 4 vCPUs (AMD EPYC), summing to 53 s.", "PBEsol+U single point (20 atoms, 160 k-points, spin-polarised): 16 s on 16 vCPUs (AMD EPYC).", "PBEsol+U search for the lowest filling of the orbitals, 2 runs (20 atoms, 12 k-points, spin-polarised, light settings): 13 s to 1.9 min each on 4 vCPUs (AMD EPYC).", "PBEsol+U relaxation (20 atoms, 36 k-points, spin-polarised, 7 steps): 15 s on 16 vCPUs (AMD EPYC).", "PBEsol+U single point with band energies, 4 runs (20 atoms, 160 k-points, spin-polarised): from 15 s (bands at 10 k-points) to 23 s (bands at 92 k-points) on 16 vCPUs (AMD EPYC), summing to 71 s.", "PBEsol+U DFPT permittivity and Born charges with their ground state (20 atoms, 75 k-points, further k-points of its own for the field's response, spin-polarised): 92 s on 16 vCPUs (AMD EPYC).", "phono3py and FourPhonon, phonon Boltzmann transport with three-phonon scattering and randomly sampled four-phonon processes, after a fit of force constants to given forces (20 atoms, 315 three-phonon q-points): 7.2 min on 16 vCPUs (AMD EPYC).", "Together these used 33 vCPU-hours."]}}